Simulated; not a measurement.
{"title": "Selective deposition: a molecule's loss from a full layer of SiMe₃(NMe₂) [(dimethylamino)trimethylsilane] on α-cristobalite SiO₂(101) with 4.9 single silanols per nm², by heat", "notation": "A star marks what is bound to the surface. Where an atom or a bond is called the face's, it may be the layer's.", "scope": "Only a few sorts of loss were searched, and “the by-product” is whatever leaves the layer. The molecule's going back as it came isn't among them. A step that takes a proton of the face's was tried only for a molecule with one nearby. No other isomer of what leaves was searched.", "series": [{"series": "Selective deposition: a molecule's loss from a layer of SiMe₃(NMe₂) [(dimethylamino)trimethylsilane] on each surface, by heat", "what_changes": "the surface"}, {"series": "Selective deposition: a molecule's loss from a layer of each inhibitor on α-cristobalite SiO₂(101) with 4.9 single silanols per nm², by heat", "what_changes": "the inhibitor"}], "method": {"slab": "The slab was cut from the bulk crystal, with two sheets of tetrahedra. Its lowest layers are held at the bulk's places, and their cut bonds are capped with H. Its top was annealed with the learned potential PET-MAD-S 1.6, and r²SCAN+rVV10 then chose among several forms. It carries a layer of SiC₃H₉ from SiMe₃(NMe₂), held by Si–O bonds, in place of some of the face's H (SiMe₃(NMe₂) + H* → SiC₃H₉* + C₂H₇N), with 4 in the cell, or 2.5 per nm². Learned potentials proposed that packing, and it's full by our own criterion. For each sort of loss up to three molecules were tried, from the half that the potential finds better held (or the nearest pairs, for a disulfide), and the easiest is given. A weaker one may go sooner, and the last ones later. For this record DFT relaxed all but the 40 held atoms of the slab's 160 (Si₃₆C₁₂H₄₈O₆₄), in a periodic cell of 12.86 by 12.86 Å at 99° (1.63 nm²) that is 27.5 Å high.", "dft": "Plane-wave PAW DFT, with a cutoff of 540 eV (around which the plane waves fade out), the Γ point alone, Gaussian smearing of 0.01 eV and a dipole correction. Each gas is one molecule in a box, at the same cutoff. Structures were converged on r²SCAN+rVV10's own forces, to 0.03 eV/Å unless a doubt says otherwise, by our optimiser, in which a learned potential only chooses the next point. Each energy is then a single point with a search for lower electronic states, magnetic ones included. The values in HSE06-D3(BJ), optB88-vdW, rev-vdW-DF2 and ωB97M-V are such single points on r²SCAN+rVV10's structures, and not those methods' own minima or saddles.", "search_for_reactions": "The sorts of reaction were chosen by rule, from the molecule's groups and the face's sites. Each was searched with the potential PET-MAD (PET-MAD-S 1.6, learned from r²SCAN without spin), with D3(BJ) added, from many conformers at a few sites of each kind, by climbing from half-made bonds and by driving them. DFT followed the likeliest paths of the likeliest sorts, going by their tops and by how firmly their products are held. A product is its own path's, and a lower one may lie at another site. No barrier was searched for between the layer and a path's own start. A lower path, or another reaction altogether, may exist.", "warnings": "The optimiser's points go through the program's interface for dynamics, which can warn of a trajectory's energy whenever the search jumps to an unrelated structure. A real change of electronic state at a given structure shows against its single point, and is then listed as a doubt.", "states": "All of these are r²SCAN+rVV10's, unless a key names another method. An atom's number is its place in the cell, and a bonded neighbour is any atom within about 1.3 times the sum of the covalent radii, which at a saddle can be a mere contact. Energies count from the surface before the step, with any arriving gas far away. A slab's gap and edges are those of the whole thin slab at its k-points, surface states and underside included, so they aren't the material's own. Where a molecule has no bound empty level, its LUMO is a state of its box. The dipole is the whole cell's, and is positive where its positive end is on top. Positions are those of the molecule and the atoms that hold it, with the vacuum along +z."}, "known_errors": ["This method's transition states missed our check against measurements: r²SCAN+rVV10 put 18 of 19, mostly of small molecules on silicon and metals, lower against the gas than experiments do, and was off by 0.38 eV on average (76% of their mean size, or 3.7 decades in a rate at 250 °C), and rev-vdW-DF2 by 0.30 eV (59%). A second check judged r²SCAN+rVV10's mean errors by pass marks that we fixed beforehand. Its measurements are mostly of small molecules, and its desorptions mostly of weakly bound ones, near 200 K. The 55 free-energy barriers to desorption from metals were 22% off, mostly too high, which passes, but is no better than guessing one value for all (rev-vdW-DF2 was 30% off, mostly too low, and misses). Without Au and Ag r²SCAN+rVV10's error is 32%, which would miss. The 31 on bare oxides and graphite were 18% off, which passes (rev-vdW-DF2 was 29% off, and misses). The 20 prefactors of desorption were 1.5 decades off, mostly too high, which only just passes, but is no better than guessing one value for all. The 16 free-energy barriers to a first reaction on metals were 26% off, mostly too low, which misses (rev-vdW-DF2 was 26% off, mostly too low, and misses). The 14 free-energy barriers to a layer's decomposition on metals were 51% off, mostly too high, which misses, and is no better than guessing one value for all (rev-vdW-DF2 was 50% off, and misses). The worst was four times too high, in a perfect layer that left its fragments no free site, and 3 more layers gave no value. The 10 chances that a precursor reacts at a collision were 4.2 decades off, too high in 8, which misses, and is no better than guessing one value for all (rev-vdW-DF2 was 4.0 decades off, too high in 8, and misses). About half of those references are our estimates from the dose that saturates a face, whereas the calculation is for its best site. The 12 chances that H₂ or CH₄ reacts at a collision with a metal were 1.6 decades off, too high in 12, which passes (rev-vdW-DF2 was 1.0 decades off, too high in 10, and passes). The 43 full layers' densities were 27% off, which misses. On metals the outcome was right for 42 of 43 molecules that react on heating, and 18 of 27 that leave whole, which misses. Another 5 of its slowest cases hadn't ended. No rate was checked for a precursor of Mo, Ru or Hf, on a native oxide, or for any precursor on a layer.", "Outside the rates, energies are electronic ones, extrapolated to no smearing, with no zero-point, thermal or entropy terms and no spin–orbit coupling. They hold for this slab and coverage, and the slab's size wasn't varied for this case.", "The layer is one small, perfect patch, and its neighbours' rearranging adds noise to every energy. A molecule beside a gap, a step or an earlier loss may go much sooner. One that has made further bonds to the face or to its neighbours, which this layer leaves out, may go much later.", "These are calculated steps on ideal slabs, and no forecast of whether or where a film grows, even where the methods agree. A rule that we built on such steps called 22 of 50 published cases of selective deposition rightly (44%), where always saying “no selectivity” gets 25."], "reactions": [{"sort": "leaving with a proton of the face's", "equation": "C₃H₉OSi* + H* → C₃H₁₀OSi", "reacting_bonds": {"where_the_path's_search_began": "with the proton of an OH bonded to one Si, for the second molecule that was tried", "bonds_to_form": ["H108–O100", "O106–Si76"], "bonds_to_break": ["O106–H108", "O100–Si76"]}, "outcome": "No saddle was found. The atoms were dragged into the product's bonding, and fell out of it when they were let go. So as far as it was followed, the step needs only the rise to the products apart. The rest of the way to the gas wasn't calculated.", "values": [{"quantity": "reaction energy with the by-product in the gas, from the surface before it", "eV": {"r²SCAN+rVV10": 5.28, "HSE06-D3(BJ)": 5.39, "optB88-vdW": 5.2, "rev-vdW-DF2": 4.84, "ωB97M-V": 5.31}, "agreement": "The slab's 5 methods with dispersion agree on the sign, and span 0.55 eV, or 10% of r²SCAN+rVV10's value."}], "states": [{"state": "the path's start", "is": "a minimum", "energy_eV": 0.0, "lengths_Å": {"H108–O100": 2.67, "O106–Si76": 4.5, "O106–H108": 0.96, "O100–Si76": 1.61}}, {"state": "the path's end", "is": "no minimum, but the point to which the atoms were dragged", "energy_eV": 5.13, "lengths_Å": {"H108–O100": 0.96, "O106–Si76": 1.76, "O106–H108": 5.33, "O100–Si76": 6.15}}, {"state": "the surface after the step", "is": "a minimum", "lengths_Å": {"O106–Si76": 1.76}, "bonded_neighbours_Å": {"Si76": "O65 1.60, O52 1.63, O70 1.66, O106 1.76", "O106": "Si84 1.71, Si76 1.76"}, "bader_charges_e": {"Si76": 3.33, "O106": -1.65}, "gap_eV": {"r²SCAN+rVV10": 5.2, "HSE06-D3(BJ)": 6.11}, "band_edges_from_the_vacuum_eV": {"r²SCAN+rVV10": {"highest_filled": -6.96, "lowest_empty": -1.76}, "HSE06-D3(BJ)": {"highest_filled": -7.62, "lowest_empty": -1.51}}, "dipole_e_Å": 0.37}, {"state": "the leaving gas", "is": "a molecule of SiC₃H₁₀O", "lengths_Å": {"H108–O100": 0.96}, "bonded_neighbours_Å": {"O100": "H108 0.96, Si109 1.66", "H108": "O100 0.96"}, "bader_charges_e": {"O100": -1.43, "H108": 0.58}, "homo_lumo_gap_eV": {"r²SCAN+rVV10": 6.58, "HSE06-D3(BJ)": 6.97}}], "positions_Å": {"the surface after the step": "O52 12.81 2.45 10.89; O65 10.33 2.25 12.22; O70 12.31 0.63 12.52; Si76 11.93 2.22 12.24; Si84 12.40 5.35 12.42; O106 12.21 3.76 13.04"}}], "rates": {"about": "Rates are by transition-state theory, from each named method's energies on r²SCAN+rVV10's structures, with a value for each temperature. The spread is the range of the methods' logarithms. rev-vdW-DF2 and optB88-vdW are close kin, so their agreement shows little. Gases are ideal, with their translation, rigid rotation, symmetry number and spin. Calculated vibrations are r²SCAN+rVV10's harmonic ones, of the whole molecule and of the surface's light atoms that it engages. A small imaginary one counts as real, and any under 50 cm⁻¹ is raised to that. Every site is taken to cover 0.2 nm², to match the calculated one, to ignore its neighbours and to trap each molecule that strikes it while it's empty. Desorption follows from that by detailed balance. “At once” marks a constant over kT/h, about 10¹³ s⁻¹, where this theory fails and no spread is given. A reaction's rate is how fast an unreacted site is converted for good, if that were its only reaction. A layer's group that leaves as a molecule counts as lost only once it's in the gas. Tunnelling, other conformers and a weakly bound molecule's free gliding are left out, so the spread isn't the whole error. These are single steps on an ideal face, and not rates of growth.", "celsius": [150, 250, 350, 450], "reactions": [{"equation": "C₃H₉OSi* + H* → C₃H₁₀OSi", "note": "Its energy rises all the way to its products, with no transition state.", "vibrations": "calculated", "log10_rate_per_site_per_second": {"r²SCAN+rVV10": [-43.0, -31.3, -23.3, -17.6], "rev-vdW-DF2": [-37.7, -27.0, -19.7, -14.5], "optB88-vdW": [-42.1, -30.5, -22.7, -17.1], "HSE06-D3(BJ)": [-44.3, -32.3, -24.2, -18.4], "ωB97M-V": [-43.3, -31.5, -23.5, -17.8], "spread": [6.6, 5.3, 4.5, 3.9]}}]}, "run_times": ["r²SCAN+rVV10 relaxation, with the learned potential PET-MAD choosing the steps, 2 runs (145 to 160 atoms): 45 to 76 s each on 16 vCPUs (AMD EPYC, Intel Xeon).", "r²SCAN+rVV10 single point, with a search for lower electronic states, 4 runs (145 to 160 atoms): 79 to 170 s each on 16 vCPUs (Intel Xeon).", "search for the step's paths with the learned potential PET-MAD and D3(BJ) (160 atoms): 5,359 s on 32 vCPUs (Intel Xeon).", "r²SCAN+rVV10 search for saddles and their ends in the DFT code, with the learned potential PET-MAD choosing the steps (160 atoms): 3,702 s on 16 vCPUs (AMD EPYC).", "r²SCAN+rVV10 relaxation of a molecule in the DFT code, with the learned potential PET-MAD choosing the steps (15 atoms): 97 s on 8 vCPUs (Intel Xeon).", "r²SCAN+rVV10 single point of a molecule in the DFT code, with a search for lower electronic states (15 atoms): 90 s on 8 vCPUs (Intel Xeon).", "rev-vdW-DF2 single point of a molecule in the DFT code, with a search for lower electronic states (15 atoms): 84 s on 8 vCPUs (Intel Xeon).", "optB88-vdW single point of a molecule in the DFT code, with a search for lower electronic states (15 atoms): 88 s on 8 vCPUs (Intel Xeon).", "HSE06-D3(BJ) single point of a molecule in the DFT code, with a search for lower electronic states (15 atoms): 129 s on 8 vCPUs (Intel Xeon).", "ωB97M-V single point of a molecule in the DFT code, with a search for lower electronic states (15 atoms): 267 s on 8 vCPUs (Intel Xeon).", "rev-vdW-DF2 single point, with a search for lower electronic states, 2 runs (145 to 160 atoms): 77 to 82 s each on 16 vCPUs (AMD EPYC).", "optB88-vdW single point, with a search for lower electronic states, 2 runs (145 to 160 atoms): 60 to 96 s each on 16 vCPUs (AMD EPYC, Intel Xeon).", "HSE06-D3(BJ) single point, with a search for lower electronic states, 2 runs (145 to 160 atoms): 223 to 520 s each on 16 vCPUs (AMD EPYC, Intel Xeon).", "ωB97M-V single point, with a search for lower electronic states, 2 runs (145 to 160 atoms): 739 to 1,463 s each on 16 vCPUs (AMD EPYC, Intel Xeon).", "r²SCAN+rVV10 force constants by finite differences in the DFT code, 3 runs (145 to 160 atoms): 400 to 2,194 s each on 16 vCPUs (Intel Xeon).", "r²SCAN+rVV10 force constants by finite differences in the DFT code (15 atoms): 1,775 s on 8 vCPUs (Intel Xeon)."]}